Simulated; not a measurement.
{"formula": "KSmGeSe4", "space_group": "P2_1", "property": "infrared spectrum", "method": {"name": "r²SCAN+rVV10, from the harmonic vibrations at Γ and the Born charges, with the response to a field in r²SCAN", "program": "our DFT code", "known_error": "In our tests of r²SCAN on 200 measured infrared and Raman lines of 41 crystals, half of the frequencies were within 1.6% and nine in ten within 7%, soft ones worst, but no intensity was compared with a measurement; none of those tests used our PAW files with 4f in the core."}, "notes": ["By symmetry, the optical modes are 20A + 19B, seen in both Raman and infrared spectra.", "Only a few kinds of bond are examined in naming a mode's motion, so it may also stretch others.", "The lines are at their harmonic, transverse frequencies. Stability away from Γ wasn't calculated. Intensities are areas, averaged over directions and for a mole of the formula as it's written. A relative one has the largest as 100. Brackets give the direction of the field that is absorbed. Only the main shares of the kinetic energy are given.", "The remaining notes are on the crystal's structure and ground state.", "Sm is calculated as trivalent, with its 4f electrons held in the core, so their moment and levels are left out. Its PAW file is pslibrary's, regenerated with an added f projector that was set by agreement with VASP.", "Sm's empty 4f level may really lie below the conduction band, and narrow the gap.", "The gap in r²SCAN+rVV10 is usually too narrow, unless a real 4f level lies inside it."], "caution": "Some of these results are doubtful; see the notes after them.", "structure": {"cell": {"a": 6.784, "b": 6.999, "c": 8.839, "beta": 107.94}, "sites": [["K", "2a", 0.249, 0, 0.4393], ["Sm", "2a", 0.2693, 0.0051, 0.9466], ["Ge", "2a", 0.2804, 0.472, 0.1801], ["Se", "2a", 0.0696, 0.4095, 0.9189], ["Se", "2a", 0.08, 0.4677, 0.3505], ["Se", "2a", 0.4651, 0.7302, 0.7702], ["Se", "2a", 0.4897, 0.7469, 0.2144]], "relaxed_in": "r²SCAN+rVV10", "starting_structure": "a measured one from the Crystallography Open Database"}, "values": {"infrared_active_lines": 39, "strongest_line_cm-1": 303, "its_intensity_km_per_mol": 166, "total_intensity_km_per_mol": 1095, "highest_polar_longitudinal_frequency_cm-1": 317, "lines": [{"frequency_cm-1": 53, "symmetry": "B (⊥ b)", "relative_intensity": 0, "raman_active": true, "kinetic_energy": "Se 81%"}, {"frequency_cm-1": 58, "symmetry": "A (∥ b)", "relative_intensity": 0, "raman_active": true, "kinetic_energy": "Se 54%, Sm 23%, K 15%"}, {"frequency_cm-1": 61, "symmetry": "A (∥ b)", "relative_intensity": 7, "raman_active": true, "kinetic_energy": "Se 77%, Sm 22%", "motion": "turns GeSe₄ groups"}, {"frequency_cm-1": 65, "symmetry": "A (∥ b)", "relative_intensity": 6, "raman_active": true, "kinetic_energy": "K 40%, Se 36%"}, {"frequency_cm-1": 66, "symmetry": "B (⊥ b)", "relative_intensity": 1, "raman_active": true, "kinetic_energy": "Sm 38%, Se 32%, K 18%"}, {"frequency_cm-1": 71, "symmetry": "A (∥ b)", "relative_intensity": 0, "raman_active": true, "kinetic_energy": "Sm 39%, Se 37%, K 20%"}, {"frequency_cm-1": 72, "symmetry": "A (∥ b)", "relative_intensity": 14, "raman_active": true, "kinetic_energy": "Se 59%, K 24%"}, {"frequency_cm-1": 73, "symmetry": "B (⊥ b)", "relative_intensity": 4, "raman_active": true, "kinetic_energy": "K 68%, Se 16%"}, {"frequency_cm-1": 81, "symmetry": "B (⊥ b)", "relative_intensity": 0, "raman_active": true, "kinetic_energy": "Se 54%, K 34%"}, {"frequency_cm-1": 83, "symmetry": "A (∥ b)", "relative_intensity": 0, "raman_active": true, "kinetic_energy": "Se 44%, K 28%, Sm 15%"}, {"frequency_cm-1": 88, "symmetry": "A (∥ b)", "relative_intensity": 0, "raman_active": true, "kinetic_energy": "K 60%, Se 20%"}, {"frequency_cm-1": 91, "symmetry": "B (⊥ b)", "relative_intensity": 3, "raman_active": true, "kinetic_energy": "Se 53%, K 21%, Sm 19%"}, {"frequency_cm-1": 99, "symmetry": "B (⊥ b)", "relative_intensity": 1, "raman_active": true, "kinetic_energy": "Se 45%, Sm 25%, K 25%"}, {"frequency_cm-1": 99, "symmetry": "A (∥ b)", "relative_intensity": 0, "raman_active": true, "kinetic_energy": "Se 80%"}, {"frequency_cm-1": 101, "symmetry": "B (⊥ b)", "relative_intensity": 14, "raman_active": true, "kinetic_energy": "Se 53%, Sm 18%, Ge 16%"}, {"frequency_cm-1": 103, "symmetry": "A (∥ b)", "relative_intensity": 3, "raman_active": true, "kinetic_energy": "Se 65%, Ge 16%", "motion": "bends GeSe₄ groups"}, {"frequency_cm-1": 110, "symmetry": "B (⊥ b)", "relative_intensity": 12, "raman_active": true, "kinetic_energy": "Se 82%, K 16%", "motion": "turns GeSe₄ groups"}, {"frequency_cm-1": 112, "symmetry": "B (⊥ b)", "relative_intensity": 71, "raman_active": true, "kinetic_energy": "Sm 50%, Se 37%"}, {"frequency_cm-1": 113, "symmetry": "A (∥ b)", "relative_intensity": 2, "raman_active": true, "kinetic_energy": "Sm 40%, Se 37%, K 15%", "motion": "stretches Sm–Se"}, {"frequency_cm-1": 123, "symmetry": "A (∥ b)", "relative_intensity": 0, "raman_active": true, "kinetic_energy": "K 45%, Se 44%"}, {"frequency_cm-1": 126, "symmetry": "B (⊥ b)", "relative_intensity": 6, "raman_active": true, "kinetic_energy": "Se 87%", "motion": "bends GeSe₄ groups"}, {"frequency_cm-1": 127, "symmetry": "A (∥ b)", "relative_intensity": 23, "raman_active": true, "kinetic_energy": "Se 63%, K 18%, Sm 18%", "motion": "stretches Sm–Se"}, {"frequency_cm-1": 129, "symmetry": "B (⊥ b)", "relative_intensity": 55, "raman_active": true, "kinetic_energy": "K 67%, Se 31%"}, {"frequency_cm-1": 132, "symmetry": "A (∥ b)", "relative_intensity": 40, "raman_active": true, "kinetic_energy": "Se 68%, Sm 20%", "motion": "stretches Sm–Se"}, {"frequency_cm-1": 142, "symmetry": "B (⊥ b)", "relative_intensity": 8, "raman_active": true, "kinetic_energy": "Se 73%, Sm 25%", "motion": "stretches Sm–Se"}, {"frequency_cm-1": 144, "symmetry": "A (∥ b)", "relative_intensity": 25, "raman_active": true, "kinetic_energy": "Se 83%", "motion": "bends GeSe₄ groups"}, {"frequency_cm-1": 153, "symmetry": "B (⊥ b)", "relative_intensity": 89, "raman_active": true, "kinetic_energy": "Se 82%", "motion": "bends GeSe₄ groups"}, {"frequency_cm-1": 157, "symmetry": "A (∥ b)", "relative_intensity": 3, "raman_active": true, "kinetic_energy": "Se 80%", "motion": "bends GeSe₄ groups"}, {"frequency_cm-1": 157, "symmetry": "B (⊥ b)", "relative_intensity": 16, "raman_active": true, "kinetic_energy": "Se 79%, Sm 15%", "motion": "bends GeSe₄ groups"}, {"frequency_cm-1": 165, "symmetry": "A (∥ b)", "relative_intensity": 0, "raman_active": true, "kinetic_energy": "Se 80%", "motion": "bends GeSe₄ groups"}, {"frequency_cm-1": 176, "symmetry": "B (⊥ b)", "relative_intensity": 14, "raman_active": true, "kinetic_energy": "Se 71%, Sm 25%", "motion": "bends GeSe₄ groups"}, {"frequency_cm-1": 219, "symmetry": "A (∥ b)", "relative_intensity": 0, "raman_active": true, "kinetic_energy": "Se 99%", "motion": "stretches Ge–Se symmetrically"}, {"frequency_cm-1": 221, "symmetry": "B (⊥ b)", "relative_intensity": 3, "raman_active": true, "kinetic_energy": "Se 99%", "motion": "stretches Ge–Se symmetrically"}, {"frequency_cm-1": 270, "symmetry": "A (∥ b)", "relative_intensity": 81, "raman_active": true, "kinetic_energy": "Ge 57%, Se 42%", "motion": "stretches Ge–Se antisymmetrically"}, {"frequency_cm-1": 272, "symmetry": "B (⊥ b)", "relative_intensity": 9, "raman_active": true, "kinetic_energy": "Ge 57%, Se 41%", "motion": "stretches Ge–Se antisymmetrically"}, {"frequency_cm-1": 291, "symmetry": "A (∥ b)", "relative_intensity": 12, "raman_active": true, "kinetic_energy": "Ge 59%, Se 40%", "motion": "stretches Ge–Se antisymmetrically"}, {"frequency_cm-1": 296, "symmetry": "B (⊥ b)", "relative_intensity": 35, "raman_active": true, "kinetic_energy": "Ge 59%, Se 39%", "motion": "stretches Ge–Se antisymmetrically"}, {"frequency_cm-1": 303, "symmetry": "B (⊥ b)", "relative_intensity": 100, "raman_active": true, "kinetic_energy": "Ge 63%, Se 37%", "motion": "stretches Ge–Se antisymmetrically"}, {"frequency_cm-1": 305, "symmetry": "A (∥ b)", "relative_intensity": 0, "raman_active": true, "kinetic_energy": "Ge 63%, Se 36%", "motion": "stretches Ge–Se antisymmetrically"}]}, "ground_state": {"method": "r²SCAN+rVV10", "program": "our DFT code", "energy_above_hull_meV_per_atom": 0, "magnetic_order_without_4f_moments": "none"}, "notes_on_the_results": {"notes": ["The second strongest line, at 153 cm⁻¹, is 89% as strong as the strongest, so a small error could make them change places.", "The Born charges, as means over directions and each element's atoms, are 1.38 for K, 3.40 for Sm, 2.18 for Ge and −1.74 for Se. A line's dipole needn't follow from the mean Born charges, since their principal values run from 1.17 to 1.80 for K, from 2.12 to 4.53 for Sm, from 1.34 to 2.81 for Ge and from −2.54 to −1.03 for Se."]}, "run_times": {"this_property": ["Our DFT code, r²SCAN+rVV10 finite-difference Γ-point phonons with their ground state (14 atoms, 40 k-points): 28 min on 16 vCPUs (Intel Xeon).", "Our DFT code, r²SCAN DFPT permittivity and Born charges with their ground state (14 atoms, 40 k-points, 192-point k-mesh for the field's response in a reduced basis): 11 min on 16 vCPUs (Intel Xeon).", "Together these used 10 vCPU-hours."]}}